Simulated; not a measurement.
{"formula": "SnS2", "space_group": "P-3m1", "property": "how the gap and the moments change with volume and pressure", "method": {"name": "a calculation under pressure, starting from the crystal as relaxed in AM05", "program": "VASP 6.6.1", "run_in": "AM05", "as_run": ["VASP calculated the response to pressure, in AM05."], "in_general": "The crystal is held at 2% less and more volume, or 1% if its gap is narrow, with its shape and atoms relaxed, in the ground state's own method and magnetic order. The gap is that method's own, and not a hybrid's. No slope counts where the two sides differ widely, as when another band edge or spin state takes over. Our DFT code or VASP gives each cell's forces, stress, moments and levels. Our DFT code relaxes the atoms, and our own scripts do so for VASP, whose stress they correct for its cutoff. They also choose the cells and take differences."}, "caution": "Some of these results are doubtful; see the notes after them.", "structure": {"cell": {"a": 3.653, "c": 10.131}, "sites": [["Sn", "1a", 0, 0, 0], ["S", "2d", "1/3", "2/3", 0.1449]], "relaxed_in": "AM05", "starting_structure": "a measured one from the Crystallography Open Database"}, "values": {"gap's_slope_with_the_logarithm_of_the_volume_in_eV": null, "gap's_slope_with_pressure_in_meV_per_GPa": null, "least_direct_gap's_slope_with_the_logarithm_of_the_volume_in_eV": null, "growth_of_the_moments_for_1%_more_volume_in_%": null, "bulk_modulus_under_hydrostatic_pressure_in_GPa": null}, "notes_on_the_results": {"notes": ["VASP calculated the response to pressure, in AM05.", "Under pressure: the cell has a strain that costs next to nothing, so no slope is given."], "on_the_method": {"caveats": ["Its layers, chains or molecules are all but unbound in this functional, so its volume probably depends on where the relaxation stopped."]}}, "run_times": {"this_calculation": ["The learned potential PET-OMat, finite-difference Hessian to precondition DFT's relaxation, 3 runs (3 atoms): 10 to 11 s each on 4 vCPUs (AMD EPYC), summing to 32 s.", "VASP, AM05 relaxation in a fixed cell, 3 runs (3 atoms, 400 k-points): from 4.0 min (3 steps) to 6.0 min (2 steps) on 16 vCPUs, summing to 15 min.", "Together these used 4.1 vCPU-hours."]}}